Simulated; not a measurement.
{"formula": "Rb3Ca2I2Cl5", "space_group": "I4/mmm", "property": "relaxed structure and formation energy", "method": {"name": "r²SCAN+rVV10", "program": "dft"}, "notes": ["A learned potential took the relaxation's first steps, and DFT finished it. No distortion of lower symmetry was looked for, except any that an order of spins or orbitals brings, so the crystal may be unstable against one.", "The values with spin–orbit coupling rest on a further run, with no atom moved. All the others leave it out.", "The hull is built from a list of measured and predicted phases of these elements, in the same method. Most of those were relaxed by a learned potential and then loosely by DFT, which in a few left the potential's cell as it was.", "A label such as Rb1 counts that element's sites, in the structure's order.", "The formation energy is relative to bcc Rb, fcc Ca, solid I₂ and Cl₂ molecules.", "Our list of phases has no other structure of this formula, so none was compared.", "The gap of a halide in r²SCAN+rVV10 is typically 25 to 35% too narrow, by our tests.", "With spin–orbit coupling a gap in r²SCAN+rVV10 is usually too narrow, so it needn't be nearer the real one than the gap without."], "values": {"formation_energy_eV_per_atom": -2.379, "energy_above_hull_meV_per_atom": 7, "cohesive_energy_eV_per_atom": 3.74, "band_gap_eV": 4.8, "gap_is_direct": true, "least_direct_gap_eV": 4.8, "density_g_per_cm3": 3.11, "volume_Å3_per_atom": 34.11, "magnetic_order": "none", "formation_energy_with_spin_orbit_eV_per_atom": -2.374, "band_gap_with_spin_orbit_eV": 4.5, "least_direct_gap_with_spin_orbit_eV": 4.5, "dimensions_of_bonding": 3, "is_polar": false, "nearest_neighbours_Å": {"Ca–Cl": 2.67, "Ca–I": 3.08, "Rb–Cl": 3.59}, "neighbours": {"Rb1": "12 Cl (8 at 3.71 and 4 at 3.77 Å) [RbCl₁₂ cuboctahedron]", "Rb2": "4 Cl at 3.59 Å and 5 I (1 at 3.65 and 4 at 3.85 Å)", "Ca": "5 Cl (4 at 2.67 and 1 at 2.68 Å) and 1 I at 3.08 Å [CaCl₅I octahedron]", "I": "1 Ca at 3.08 Å and 5 Rb (1 at 3.65 and 4 at 3.85 Å)", "Cl1": "2 Ca at 2.68 Å (180° apart) and 4 Rb at 3.77 Å", "Cl2": "2 Ca at 2.67 Å (176° apart) and 4 Rb (2 at 3.59 and 2 at 3.71 Å)"}, "lowest_mixture_of_other_formulas": [{"formula": "Rb2CaI2Cl2", "space_group": "I4/mmm", "share_of_atoms": 0.583, "formation_energy_eV_per_atom": -2.201, "structure_is_from": "Alexandria"}, {"formula": "RbCaCl3", "space_group": "Pnma", "share_of_atoms": 0.417, "formation_energy_eV_per_atom": -2.646, "structure_is_from": "Alexandria"}], "energy_above_that_mixture_meV_per_atom": 7}, "structure": {"cell": {"a": 5.332, "c": 28.798}, "sites": [["Rb", "2a", 0, 0, 0], ["Rb", "4e", 0, 0, 0.1732], ["Ca", "4e", 0, 0, 0.407], ["I", "4e", 0, 0, 0.3], ["Cl", "2b", 0, 0, 0.5], ["Cl", "8g", 0, 0.5, 0.0897]], "relaxed_in": "r²SCAN+rVV10", "before_relaxation": {"source": "a guess, made by putting other elements into another crystal's structure, and relaxing or resizing it with learned potentials", "space_group": "I4/mmm", "cell": {"a": 5.369, "c": 29.325}, "sites": [["Rb", "2a", 0, 0, 0], ["Rb", "4e", 0, 0, 0.1745], ["Ca", "4e", 0, 0, 0.408], ["I", "4e", 0, 0, 0.3021], ["Cl", "2b", 0, 0, 0.5], ["Cl", "8g", 0, 0.5, 0.0895]]}}, "notes_on_the_results": {"notes": ["Through its 1 I and 5 Cl, Ca shares corners with 5 Ca (Ca–Cl–Ca 176 to 180°). That count leaves out Rb.", "The relaxed crystal is itself among the listed phases, one built by analogy with a form of Cs₃Ca₂I₂Cl₅.", "No moments survive from a start with parallel spins.", "The band gap is direct, at Γ."], "on_the_method": {"known_error": "On compounds with a large volume per atom in our tests, it missed measured formation enthalpies by 0.06 eV per atom and volumes by 1.7% on average. Its competing phases and elements may have used any of our builds. Put on one zero, their energies agreed within 0.13 meV per atom in nine of ten, but about one magnetic run in fifty ended in another state."}}, "run_times": {"relaxation_and_ground_state": ["The learned potential PET-MAD, first guess at the structure, which DFT may not use (12 atoms): 13 s on 4 vCPUs (Intel Xeon).", "r²SCAN+rVV10 single point, 2 runs (12 atoms, 25 k-points): 12 s and 28 s (spin-polarised) on 4 vCPUs (Intel Xeon).", "r²SCAN+rVV10 relaxation (12 atoms, 25 k-points, 6 steps): 33 s on 4 vCPUs (Intel Xeon).", "r²SCAN+rVV10 relaxation (12 atoms, 100 k-points, 2 steps): 9 s on 16 vCPUs (Intel Xeon).", "r²SCAN+rVV10 single point with band energies (12 atoms, 25 k-points, bands at 29 k-points): 8 s on 16 vCPUs (Intel Xeon).", "r²SCAN+rVV10 single point with band energies (12 atoms, 25 k-points, bands at 3 k-points): 12 s on 4 vCPUs (Intel Xeon).", "r²SCAN+rVV10+SOC single point with band energies, 2 runs (12 atoms, 25 k-points): 13 s (bands at 7 k-points) and 16 s (with a search for the band edges over many further k-points) on 16 vCPUs.", "Together these used 19 vCPU-minutes."]}}